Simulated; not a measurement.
{"formula": "RhAs3", "space_group": "Im-3", "property": "optical response and colour of a metal", "method": {"name": "r²SCAN", "program": "dft", "known_error": "In our tests on 21 metals, its reflectance near 633 nm missed the measured one by 4 percentage points in the median, but by 19 to 28 in copper, TiN and AuAl₂, and in an earlier test by 38 in VN."}, "notes": ["The spectrum is that of independent particles, without local fields or spin–orbit coupling. The free electrons' damping isn't calculated, but taken as 0.1 eV. The transitions between bands are smeared by 0.1 eV, and their lifetimes, which would smooth peaks and dips, are left out.", "A reflectance is a flat surface's at normal incidence, and the colour is that of its mirror reflection in daylight. They and ε are means over polarisations. The film is free-standing and has that mean ε, and the sunlight is AM1.5G. The sphere is far smaller than the wavelength, and a value for a range is a mean over photon energy."], "caution": "Some of these results are doubtful; see the notes after them.", "structure": {"cell": {"a": 8.499}, "sites": [["Rh", "8c", 0.25, 0.25, 0.25], ["As", "24g", 0, 0.1457, 0.3485]], "relaxed_in": "r²SCAN", "starting_structure": "a measured one from the Crystallography Open Database"}, "values": {"unscreened_plasma_energy_of_free_electrons_eV": null, "lowest_plasmon_eV": null, "interband_onset_eV": null, "reflectance_percent": {"450 nm": 53, "550 nm": 49, "633 nm": 49, "650 nm": 48}, "permittivity_at_633_nm": {"ε1": 28, "ε2": 12}, "interband_ε2": {"0.5 eV": 4.5, "0.75 eV": 3.6, "1 eV": 3.2, "1.25 eV": 3.3, "1.5 eV": 5.2, "2 eV": 13, "3 eV": 27, "5 eV": 12}, "colour_CIELAB": {"L*": 76, "a*": 0, "b*": -3, "C*": 3}, "sunlight_absorbed_by_an_opaque_piece_percent": 54, "daylight_through_a_10_nm_film_percent": 20, "absorption_of_a_small_sphere_in_water_um2_per_um3": {"400 to 700 nm": 4.9, "700 to 1350 nm": 0.92}, "mean_interband_ε2_from_800_to_2500_nm": 3.8}, "ground_state": {"method": "r²SCAN", "program": "dft", "energy_above_hull_meV_per_atom": 0, "magnetic_order": "none"}, "notes_on_the_results": {"notes": ["In this method it is a semimetal, whose few free carriers depend on how the Fermi level is smeared. Their plasma energy comes out about 0.3 eV, which is too rough to count as a value, and the plasmon gets none either.", "Up to 8 eV, the mean ε₂ of the transitions between bands has a local peak of 27 at 3.0 eV. It is already over 1 at 0.3 eV, the lowest energy that is looked at, so no onset is given.", "The absorption of a small sphere of it in water has no strong, clear peak between 0.5 and 5 eV, but rises to 44 μm² per μm³ by 5 eV. The sphere's plasmon needs ε₁ near −3.5 and a small ε₂.", "The remaining notes are on the crystal's structure and ground state.", "The ground state's bands, in r²SCAN, touch or overlap only slightly, and that functional can close a real gap."]}, "run_times": {"this_property": ["r²SCAN single point with independent-particle optics (16 atoms, 6×6×6 k-mesh, 109 empty bands): 39 min on 4 vCPUs (AMD EPYC)."]}}